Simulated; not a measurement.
{"formula": "NiIrAs6", "space_group": "C2/m", "property": "Mössbauer parameters", "of": {"nucleus": "193Ir"}, "method": {"name": "r²SCAN", "program": "dft", "known_error": "These runs use's own PAW data, which differ from the ground state's."}, "notes": ["Spin–orbit coupling is left out, which can move the gradients at and beside Ir. In our tests it moved some heavy elements' by next to nothing, and Bi's in Bi₂Se₃ by over half."], "structure": {"cell": {"a": 11.935, "b": 8.438, "c": 8.43, "beta": 134.98}, "sites": [["Ni", "4e", 0.25, 0.25, 0], ["Ir", "4f", 0.25, 0.25, 0.5], ["As", "4i", 0.1495, 0, 0.2924], ["As", "4i", 0.1546, 0, 0.0035], ["As", "8j", 0.0046, 0.353, 0.852], ["As", "8j", 0.1473, 0.1531, 0.6521]], "relaxed_in": "r²SCAN", "starting_structure": "a calculated one from the Alexandria database"}, "values": {"sites": {"Ir": {"isomer_shift_mm_per_s": -0.01, "quadrupole_splitting_mm_per_s": -0.53, "Vzz_1e21_V_per_m2": -3.19, "asymmetry": 0.71, "Vzz_axis": "at 21° to its shortest bond (to As)"}}}, "ground_state": {"method": "r²SCAN", "program": "dft", "energy_above_hull_meV_per_atom": 40, "magnetic_order": "none"}, "notes_on_the_results": {"notes": ["The parameters are for atoms at rest. Velocities are for the γ ray of 73 keV. The splitting has the sign of eQVzz, for the ground level's tabulated quadrupole moment Q of +751 mb (Stone, IAEA, INDC(NDS)-0833, 2021).", "By Löwdin's projections in the DFT code, Ir's d orbitals hold 8.00 electrons, and dxy + dx²−y² − (dxz + dyz)/2 − dz² is −0.04, with z along the axis of Vzz. These counts move charge from anions to cations, so they compare only between sites with like neighbours, and to about 0.03 electron. A positive imbalance makes Vzz more positive, but uneven p orbitals, which aren't counted, often outweigh it.", "The isomer shift is against Ir metal, from the density at the nucleus by a straight line that is fitted to the measured shifts of 7 sites. So few sites make the known error itself unsure, and five of them are complex ions, which we calculated in salts of our own choice."]}, "run_times": {"this_property": ["r²SCAN single point with electric field gradients (16 atoms, 9×9×9 k-mesh): 97 s on 16 vCPUs (Intel Xeon).", "r²SCAN single point with electric field gradients on a coarser k-mesh as a check (16 atoms, 288 k-points): 79 s on 4 vCPUs (Intel Xeon).", "r²SCAN single point (16 atoms, 288 k-points): 42 s on 16 vCPUs (Intel Xeon).", "Together these used 42 vCPU-minutes."]}}